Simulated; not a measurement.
{"formula": "YIrSi3", "space_group": "I4mm", "property": "plasma frequency and Fermi velocity", "method": {"name": "r²SCAN", "program": "The DFT code and BoltzTraP2 26.3.1", "known_error": "In our tests on 28 metals, its plasma frequencies missed the measured ones by 13% in the median and were mostly too high, most of all in the magnets Fe and FeSn, at 1.7 and 2.6 times the measured."}, "notes": ["BoltzTraP2 interpolated the bands from 264 irreducible k-points. The sums over the Fermi surface are at 300 K, without spin–orbit coupling. The plasma frequency is Drude's, unscreened. All electrons are taken to have one mean free path λ, which isn't calculated. Correlations that make electrons heavier are left out."], "values": {"plasma_frequency_eV": 4.17, "rms_fermi_velocity_1e5_m_per_s": 6.81, "resistivity_times_mean_free_path_1e-16_ohm_m2": 20.1, "lowest_plasma_frequency_eV": 4.17, "highest_plasma_frequency_eV": 4.18, "resistivity_times_mean_free_path_along_best_axis_1e-16_ohm_m2": 18.1, "resistivity_times_mean_free_path_along_worst_axis_1e-16_ohm_m2": 21.3}, "structure": {"cell": {"a": 4.174, "c": 9.784}, "sites": [["Y", "2a", 0, 0, 0], ["Ir", "2a", 0, 0, 0.3452], ["Si", "2a", 0, 0, 0.5827], ["Si", "4b", 0, 0.5, 0.233]], "relaxed_in": "r²SCAN", "starting_structure": "a calculated one from the Materials Project"}, "ground_state": {"method": "r²SCAN", "program": "dft", "energy_above_hull_meV_per_atom": 5, "magnetic_order": "none"}, "notes_on_the_results": {"notes": ["The plasma frequency is 4.17 eV in the ab plane and 4.18 along c, with a root mean square of 4.17.", "The resistivity times λ is 21.3 × 10⁻¹⁶ Ω m² in the ab plane and 18.1 along c, with a harmonic mean of 20.1."]}, "run_times": {"this_property": ["r²SCAN single point with band energies, 3 runs (5 atoms, 512 k-points): from 7 s (bands at 89 k-points) to 19 s (bands at 320 k-points) on 4 vCPUs, summing to 36 s.", "BoltzTraP2, band interpolation and Boltzmann transport, 2 runs (5 atoms, 4 bands): 7 s (264 irreducible k-points) and 8 s (89 irreducible k-points) on 4 vCPUs (AMD EPYC).", "Together these used 3.4 vCPU-minutes."]}}